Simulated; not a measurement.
{"formula": "CoRh4Pt", "space_group": "P4/mmm", "property": "magnetocrystalline anisotropy and orbital moments", "method": {"name": "r²SCAN with spin–orbit coupling, in the projected form, by second variation, summed by tetrahedra", "program": "dft", "known_error": "On 20 ferromagnetic metals in our tests, given their measured structures and orders, it had the measured easy direction for 16 and the anisotropy constant within a factor of two for 10, but another order can reverse its sign. r²SCAN has no unique form for spins that can tilt. On 60 random magnets with small cells, in the DFT code but with smearing, older PAW data and coarser k-meshes, the spin–orbit part in its multicollinear form, which we trust less, differed from the projected form's by a median of 21%, and had the other sign for 6. In the projected form, second variation came within 10% of self-consistent runs for 56 of the 58 of those that had both."}, "notes": ["The anisotropy is for 0 K, and includes the dipolar energy. We haven't tested the orbital moments against measurements.", "An element's sites are numbered as they come in the structure.", "The remaining notes are on the crystal's structure and ground state.", "r²SCAN puts the magnetic metals Cr, Fe and Co too low in energy beside many of their compounds, so one that has been made can seem unstable, most of all where that element is among its competing phases.", "r²SCAN can give a metal moments that are too large, or that the real one lacks, and can choose the wrong order."], "caution": "Some of these results are doubtful; see the notes after them.", "values": {"anisotropy_constant_MJ_per_m3": 0.19, "anisotropy_energy_meV_per_magnetic_atom": 0.095, "easy_axis": "c", "direction_is_clear_of_the_k_point_error": false, "spin_magnetisation_T": 0.53, "orbital_moments_μB": {"spins along c": {"Co": 0.102, "Rh1": 0.016, "Rh2": 0.026}, "spins along a": {"Co": 0.092, "Rh1": 0.015, "Rh2": 0.039}}}, "structure": {"cell": {"a": 2.698, "c": 11.236}, "sites": [["Co", "1a", 0, 0, 0], ["Rh", "2g", 0, 0, 0.3242], ["Rh", "2h", 0.5, 0.5, 0.1555], ["Pt", "1d", 0.5, 0.5, 0.5]], "relaxed_in": "r²SCAN", "starting_structure": "a calculated one from the Alexandria database"}, "ground_state": {"method": "r²SCAN", "program": "dft", "energy_above_hull_meV_per_atom": 61, "magnetic_order": "ferromagnetic", "kind_of_order_is_decided_in_this_method": false}, "notes_on_the_results": {"notes": ["Spin–orbit coupling is added to the collinear state by second variation. In r²SCAN the spin moments within atomic spheres are Co 2.22, Rh1 0.17, Rh2 0.63 μB. The magnetic atoms are taken to be those of Co.", "The easy axis comes out as c. Spins at right angles to it, along a, cost 0.095 meV per magnetic atom more, so K = 0.185 MJ/m³, to within about 0.119 from the k-points and how they are summed. K is too near its error, so which direction is easier isn't settled.", "In meV per magnetic atom, the energy along a less that along c is made of +0.122 from spin–orbit coupling in second variation with smearing, +0.037 from removing the smearing and −0.064 from the dipolar fields between the atoms (without a sample's shape). Half the change in each element's spin–orbit energy is Co −0.068, Rh +0.371, Pt −0.223. That splits what two elements cause together equally between them, and would add up to the first part if second order were exact.", "Orbital moments are means over a site's atoms, projected on orthogonalised (Löwdin) atomic orbitals, in second variation, and positive where parallel to the atom's spin.", "The anisotropy field 2|K|/M would be 0.89 T and the hardness 0.92, but no field, magnetic hardness or energy product is given as a value, since K's sign isn't settled.", "The elements' parts nearly cancel, so second variation may be far off a self-consistent result.", "The dipolar part is summed over the spin density of the run without spin–orbit coupling. It leaves out each atom's field on itself, taking an atom to be all the points that lie nearest to it. With touching spheres as the atoms, it would be −0.063 meV per magnetic atom, in place of −0.064.", "In its projected form, r²SCAN sees the spin density only along the direction that is being tested, so a tilt of the spins away from that direction has no exchange field.", "The finest k-mesh has 17,496 points. The directions' energies are summed on it by tetrahedra, which have no smearing but converge more slowly with the k-mesh. The density, the spin and orbital moments and the elements' shares have a Gaussian smearing of 0.1 eV. The PAW data and the cutoff, of 627 eV, are the defaults of the DFT code.", "The remaining notes are on the crystal's structure and ground state.", "The magnetic order is undecided, since the lowest states are too close to rank with confidence."]}, "run_times": {"this_property": ["r²SCAN single point (6 atoms, 648 k-points, spin-polarised): 30 s on 4 vCPUs (Intel Xeon).", "NumPy and SciPy, dipolar sum over the spin density: 3 s on 4 vCPUs (Intel Xeon).", "r²SCAN single point with force-theorem magnetic anisotropy, continued from the converged state, 2 runs (6 atoms, 648 k-points, spin-polarised): 3.1 min (5,184-point k-mesh for the non-self-consistent bands) and 5.6 min (17,496-point k-mesh for the non-self-consistent bands) on 4 vCPUs (Intel Xeon).", "Together these used 37 vCPU-minutes."]}}